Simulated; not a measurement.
{"formula": "BiTaTe2", "space_group": "P1", "property": "relaxed structure and formation energy", "method": {"name": "r²SCAN+rVV10", "program": "dft"}, "notes": ["A learned potential took the relaxation's first steps, and DFT finished it. No distortion of lower symmetry was looked for, except any that an order of spins or orbitals brings, so the crystal may be unstable against one.", "The values with spin–orbit coupling rest on a further run, with no atom moved. All the others leave it out.", "The hull is built from a list of measured and predicted phases of these elements, in the same method. Most of those were relaxed by a learned potential and then loosely by DFT, which in a few left the potential's cell as it was.", "In our tests the cohesive energies of 22 transition metals missed by 0.4 eV per atom on average, and a compound carries its elements' errors in proportion.", "Without spin–orbit coupling, which lowers free atoms of Tl, Pb, Bi and Po, the cohesive energy is too high.", "The states at the Fermi level are averaged over about 0.1 eV.", "A label such as Bi1 counts that element's sites, in the structure's order.", "The formation energy is relative to rhombohedral Bi, bcc Ta and trigonal Te.", "Our list of phases has no other structure of this formula, so none was compared."], "values": {"formation_energy_eV_per_atom": -0.245, "energy_above_hull_meV_per_atom": 76, "cohesive_energy_eV_per_atom": 4.22, "band_gap_eV": 0.0, "states_at_fermi_level_per_eV_per_atom": 0.28, "unenhanced_sommerfeld_coefficient_mJ_per_K2_per_mol_of_atoms": 0.66, "density_g_per_cm3": 9.26, "volume_Å3_per_atom": 28.93, "magnetic_order": "none", "formation_energy_with_spin_orbit_eV_per_atom": -0.249, "band_gap_with_spin_orbit_eV": 0.0, "states_at_fermi_level_with_spin_orbit_per_eV_per_atom": 0.3, "dimensions_of_bonding": 3, "is_polar": true, "nearest_neighbours_Å": {"Ta–Te": 2.75, "Bi–Te": 2.97, "Bi–Bi": 3.03}, "neighbours": {"Bi1": "3 Bi (1 at 3.03 and 2 at 3.53 Å) and 2 Te at 3.11 and 3.22 Å", "Bi2": "2 Te at 2.97 and 3.75 Å and 3 Bi (1 at 3.03 and 2 at 3.53 Å) [1 more Te at 4.14 Å]", "Ta1 and Ta2": "6 Te at 2.75 to 2.97 Å and 4 Ta (2 at 2.97 to 2.99 and 2 at 3.53 Å) [TaTe₆ octahedron, angles 74 to 116°]", "Te1": "3 Ta (1 at 2.76 and 2 at 2.77 Å) and 2 Bi at 3.11 and 3.75 Å", "Te2": "3 Ta (1 at 2.82, 1 at 2.86 and 1 at 2.89 Å) and 1 Bi at 2.97 Å", "Te3": "3 Ta (1 at 2.87, 1 at 2.89 and 1 at 2.97 Å)", "Te4": "3 Ta (1 at 2.75, 1 at 2.76 and 1 at 2.79 Å) and 1 Bi at 3.22 Å"}, "lowest_mixture_of_other_formulas": [{"formula": "TaTe2", "space_group": "C2/m", "share_of_atoms": 0.75, "formation_energy_eV_per_atom": -0.428, "structure_is_from": "the Materials Project"}, {"formula": "Bi", "share_of_atoms": 0.25}], "energy_above_that_mixture_meV_per_atom": 76}, "structure": {"cell": {"a": 3.534, "b": 6.631, "c": 9.925, "alpha": 84.41, "beta": 88.83, "gamma": 89.47}, "sites": [["Bi", "1a", 0, 0, 0], ["Bi", "1a", 0.1272, 0.5505, 0.0712], ["Ta", "1a", 0.1627, 0.1232, 0.5065], ["Ta", "1a", 0.6649, 0.76, 0.518], ["Te", "1a", 0.1484, 0.8276, 0.7232], ["Te", "1a", 0.1693, 0.5282, 0.3705], ["Te", "1a", 0.6531, 0.3476, 0.6654], ["Te", "1a", 0.6815, 0.0514, 0.3011]], "relaxed_in": "r²SCAN+rVV10", "before_relaxation": {"source": "a calculated one from the Alexandria database", "space_group": "P1", "cell": {"a": 3.56, "b": 6.694, "c": 10.184, "alpha": 87.11, "beta": 88.53, "gamma": 89.57}, "sites": [["Bi", "1a", 0, 0, 0], ["Bi", "1a", 0.1075, 0.5543, 0.0693], ["Ta", "1a", 0.1302, 0.1613, 0.4981], ["Ta", "1a", 0.6321, 0.795, 0.5094], ["Te", "1a", 0.1136, 0.8824, 0.7084], ["Te", "1a", 0.139, 0.5551, 0.365], ["Te", "1a", 0.6185, 0.3956, 0.6523], ["Te", "1a", 0.6513, 0.0719, 0.2977]]}}, "notes_on_the_results": {"notes": ["Through its 6 Te, each Ta shares edges with 6 Ta. That count leaves out Bi.", "No lower state came from starting with parallel spins."], "on_the_method": {"known_error": "On compounds with a large volume per atom in our tests, it missed measured formation enthalpies by 0.06 eV per atom and volumes by 1.7% on average. Its competing phases and elements may have used any of our builds. Put on one zero, their energies agreed within 0.13 meV per atom in nine of ten, but about one magnetic run in fifty ended in another state."}}, "run_times": {"relaxation_and_ground_state": ["The learned potential PET-MAD, first guess at the structure, which DFT may not use (8 atoms): 16 s on 4 vCPUs (AMD EPYC).", "r²SCAN+rVV10 single point (8 atoms, 40 k-points, spin-polarised): 85 s on 4 vCPUs (Intel Xeon).", "r²SCAN+rVV10 single point, 4 runs (8 atoms): from 6 s (144 k-points, light settings) to 34 s (384 k-points) on 16 vCPUs, summing to 80 s.", "r²SCAN+rVV10 relaxation, 2 runs (8 atoms): 40 s (162 k-points, 8 steps) and 40 s (384 k-points, 7 steps) on 16 vCPUs.", "r²SCAN+rVV10 single point with band energies (8 atoms, 192 k-points, bands at 504 k-points): 21 s on 16 vCPUs (AMD EPYC).", "r²SCAN+rVV10 single point with density of states (8 atoms, 96 k-points, 768-point k-mesh for the density of states): 12 s on 16 vCPUs (AMD EPYC).", "r²SCAN+rVV10+SOC single point with density of states (8 atoms, 96 k-points, 768-point k-mesh for the density of states): 2.0 min on 16 vCPUs (Intel Xeon).", "Together these used 90 vCPU-minutes."]}}